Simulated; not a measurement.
{"formula": "La3IrO7", "space_group": "Cmcm", "property": "orbital make-up of the electronic states", "method": {"name": "r²SCAN, with Löwdin's projections of the states", "program": "our DFT code", "known_error": "In our tests on 61 crystals, our DFT code and VASP agreed within 0.05 eV on a centre and 1 point on a share nine times in ten, but another choice of orbitals often changes a share by 10 to 60% of itself, and typically moves a centre by 0.1 eV, or by 0.3 for an early metal's d and 0.7 for a metal's p."}, "notes": ["Our DFT code projects the states on free atoms' orbitals, made orthogonal by Löwdin's method, and our own script averages over energy, so counts and shares are approximate.", "A shell's centre is the mean energy of the middle 80% of its filled states, over all its element's atoms, and its marks are the means around their 10% and 90% points. Its count includes its share of the bonds, so a formally empty shell has one too.", "What a shell has below the lowest energy that is counted, as in the 2s bands of N, O and F, is left out, so its count can be short.", "Energies are from the valence-band top, and states are counted down to −12 eV. A shell may have gaps between its marks, so its centre is a mean and needn't be a level. Weight in a distant band can pull a mark far out, and the centre too.", "The shares of the highest filled and the lowest empty state are means over any states that are degenerate with them. Those within 0.3 eV can differ, since a flatter band nearby can outweigh that state.", "The rest of the states lies in shells that aren't named, such as most elements' outer s, or in no orbital, as between the atoms. Most metals' empty p shells aren't projected on, so their neighbours' counts and shares take in part of that weight.", "The d shell of La is wide enough to take in part of the neighbours' states, so its weight in the filled states can be too high.", "The f shell of La is empty in the free atom, so its count is mixed in from other states, and its weight in the filled states depends much on the projection.", "These states are calculated without spin–orbit coupling, which would split Ir 5d, and could mix or swap the make-up of the band edges.", "The remaining notes are on the crystal's structure and ground state.", "The ground state's band edges weren't searched for again with spin–orbit coupling, so its gap with that may be too wide. The ground state's two gaps alone don't show whether spin–orbit coupling has inverted the bands.", "The magnetic orders were compared without spin–orbit coupling, which is strong on Ir, and can change which is lowest.", "r²SCAN can choose the wrong magnetic order, or give one to a crystal that really has none."], "caution": "The crystal's structure or ground state is in some doubt; see the notes after the results.", "structure": {"cell": {"a": 11.264, "b": 7.446, "c": 7.608}, "sites": [["La", "4a", 0, 0, 0], ["La", "8g", 0.2208, 0.3156, 0.25], ["Ir", "4b", 0, 0.5, 0], ["O", "4c", 0, 0.4112, 0.25], ["O", "8g", 0.1299, 0.031, 0.25], ["O", "16h", 0.1249, 0.3199, 0.542]], "relaxed_in": "r²SCAN", "starting_structure": "a calculated one from the Materials Project"}, "values": {"filled_shells": {"La 5d": {"electrons_per_atom": 1.1, "centre_eV": -3.34, "lower_mark_eV": -5.5, "upper_mark_eV": -1.7}, "La 4f": {"electrons_per_atom": 0.2, "centre_eV": -2.35, "lower_mark_eV": -4.1, "upper_mark_eV": -1.3}, "Ir 5d": {"electrons_per_atom": 6.3, "centre_eV": -4.33, "lower_mark_eV": -6.6, "upper_mark_eV": -0.4}, "O 2p": {"electrons_per_atom": 4.8, "centre_eV": -3.07, "lower_mark_eV": -5.8, "upper_mark_eV": -1.5}}, "shares_within_0.3_eV_of_the_valence_band_top_percent": {"Ir 5d": 50, "O 2p": 41, "La 5d": 5, "La 4f": 1, "the rest": 3}, "shares_within_0.3_eV_of_the_conduction_band_bottom_percent": {"Ir 5d": 53, "O 2p": 40, "La 5d": 3, "La 4f": 1, "the rest": 3}, "shares_of_the_highest_filled_state_percent": {"Ir 5d": 50, "O 2p": 42, "La 5d": 4, "La 4f": 1, "the rest": 2}, "shares_of_the_lowest_empty_state_percent": {"Ir 5d": 53, "O 2p": 39, "La 5d": 3, "La 4f": 1, "the rest": 3}}, "ground_state": {"method": "r²SCAN", "program": "our DFT code", "energy_above_hull_meV_per_atom": 0, "magnetic_order": "antiferromagnetic"}, "notes_on_the_results": {"notes": ["The remaining notes are on the crystal's structure and ground state.", "Without a U, the gap in r²SCAN of a compound with moments on an open d shell can be several times too narrow.", "By the formula's charges, its Ir has four 5d electrons, and in an octahedron spin–orbit coupling usually leaves such an ion with no moment (J = 0). So the real crystal may well have no moments on Ir, and no order of them. In our tests K₂OsBr₆ and Ba₂YIrO₆ kept their moments even with the coupling, though both are really non-magnetic (Warzanowski et al., doi:10.1103/PhysRevB.108.125120, 2023; and Hammerath et al., arXiv:1707.06027, 2017)."]}, "run_times": {"this_property": ["Our DFT code, r²SCAN single point with density of states (44 atoms, 60 k-points, 360-point k-mesh for the density of states, spin-polarised): 3.2 min on 16 vCPUs (AMD EPYC)."]}}